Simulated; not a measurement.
{"formula": "CaNi4GeP2", "space_group": "P4/mmm", "property": "electric field gradients and quadrupole couplings", "method": {"name": "r²SCAN", "program": "our DFT code", "known_error": "In our tests on 74 crystals, 83 quadrupole couplings of various elements lay typically 10% from the measured ones, and within 25% four times in five, though small ones can be far off."}, "notes": ["The gradients are for atoms at rest. Vzz is the tensor's principal value of largest size. A coupling is the size of eQVzz/h, for the isotope's tabulated quadrupole moment Q (Stone, IAEA, INDC(NDS)-0833, 2021).", "The gradient at Ni is less sure than the known error says. In our repeats of gradients over 0.3 × 10²¹ V/m² that passed our other checks, our DFT code's and VASP's sizes differed by over a quarter at 17 of 48 sites of Ni and 12 of 44 of Ir, against 4% of all others."], "caution": "Some of these results are doubtful; see the notes after them.", "values": {"sites": {"Ca": {"Vzz_1e21_V_per_m2": -1.01, "asymmetry": 0.0, "Vzz_axis": "along c", "isotope": "43Ca", "quadrupole_coupling_size_MHz": 1.0, "highest_NQR_line_MHz": 0.214}, "Ni": {"Vzz_1e21_V_per_m2": -1.87, "asymmetry": 0.5, "isotope": "61Ni", "quadrupole_coupling_size_MHz": 7.32, "highest_NQR_line_MHz": 3.81}, "Ge": {"Vzz_1e21_V_per_m2": 2.32, "asymmetry": 0.0, "isotope": "73Ge", "quadrupole_coupling_size_MHz": 11.0, "highest_NQR_line_MHz": 1.83}, "P": {"Vzz_1e21_V_per_m2": 6.39, "asymmetry": 0.0}}}, "structure": {"cell": {"a": 3.888, "c": 7.276}, "sites": [["Ca", "1a", 0, 0, 0], ["Ni", "4i", 0, 0.5, 0.3128], ["Ge", "1b", 0, 0, 0.5], ["P", "2h", 0.5, 0.5, 0.161]], "relaxed_in": "r²SCAN", "starting_structure": "a calculated one from the Alexandria database"}, "ground_state": {"method": "r²SCAN", "program": "our DFT code", "energy_above_hull_meV_per_atom": 57, "magnetic_order": "none"}, "notes_on_the_results": {"notes": ["At Ni, Ge and P, a coarser mesh of k-points may change the gradient by up to a quarter, or by 0.04 × 10²¹ V/m² where it is small."]}, "run_times": {"this_property": ["Our DFT code, r²SCAN single point with electric field gradients (8 atoms, 3,584 k-points): 16 s on 16 vCPUs (AMD EPYC).", "Our DFT code, r²SCAN single point with electric field gradients (8 atoms, 1,690 k-points): 31 s on 4 vCPUs (AMD EPYC).", "Together these used 6.3 vCPU-minutes."]}}